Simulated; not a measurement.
{"formula": "AgSeS2O8", "space_group": "C2/m", "property": "surface energy and band edges", "of": {"face": "(1 0 -1)", "termination": "O, with 2 O at 0.09 Å beneath it as cut"}, "method": {"name": "r²SCAN+rVV10 on a slab, with HSE06 for the band edges that are marked so", "program": "dft", "known_error": "Magnets with a gap are untested, and on ten faces of other crystals ionisation energies were on average 0.8 eV too low in r²SCAN and 0.4 eV off in HSE06, and up to 1.7 and 1.1 too low."}, "notes": ["The slab was started in the crystal's magnetic order, and no other was tried at the face.", "The moments are sizes, for each element's outermost atoms, however deep those lie. Each is within a sphere whose radius is about 0.4 of its atom's shortest bond, so a change in that bond at the face changes the value by that alone.", "The cut breaks 7.6 Ag–O (2.49 Å) bonds per nm², for the two new faces together.", "The slab's atoms weren't shaken in DFT, so any distortion that orders the orbitals at the face may have been missed. In our tests with a U on six faces whose ions have a choice of orbitals, shaking lowered two surface energies, by 12 and 23%.", "The slab is bare and stoichiometric. A learned potential (PET-OMat) chose its cut and starting positions, from which r²SCAN+rVV10 relaxed it, with its middle held. A reconstruction may have been missed.", "The remaining notes are on the crystal's structure and ground state.", "Where the moments lie on non-metals, the gap in r²SCAN+rVV10 can be far narrower than a hybrid functional's.", "r²SCAN+rVV10 can choose the wrong magnetic order, or give one to a crystal that really has none."], "caution": "Some of these results are doubtful; see the notes after them.", "values": {"surface_energy_J_per_m2": null, "ionisation_energy_eV": 7.16, "electron_affinity_eV": 6.56, "ionisation_energy_hse06_eV": 8.01, "electron_affinity_hse06_eV": 6.33, "gap_at_face_eV": 0.6, "tensile_surface_stress_averaged_over_directions_N_per_m": -0.2, "outer_atoms_move_out_from_slab_middle_A": {"O": -0.17}, "moment_within_spheres_of_topmost_atoms_μB": {"Se": 0.17}, "their_moment_within_spheres_in_the_crystal_μB": {"Se": 0.32}}, "structure": {"cell": {"a": 8.766, "b": 5.104, "c": 7.324, "beta": 100.25}, "sites": [["Ag", "2a", 0, 0, 0], ["Se", "2c", 0, 0, 0.5], ["S", "4i", 0.3748, 0, 0.263], ["O", "4i", 0.2907, 0, 0.0751], ["O", "4i", 0.2886, 0, 0.4125], ["O", "8j", 0.0148, 0.2608, 0.7162]], "relaxed_in": "r²SCAN+rVV10", "starting_structure": "a calculated one from the Alexandria database", "slab": {"atoms": 144, "thickness_A": 18.3, "surface_cell": {"a": 10.21, "b": 11.56, "gamma": 63.8}}}, "ground_state": {"method": "r²SCAN+rVV10", "program": "dft", "energy_above_hull_meV_per_atom": 111, "magnetic_order": "antiferromagnetic"}, "notes_on_the_results": {"notes": ["Relaxed in a learned potential, the crystal would itself distort in this face's cell. That may have lowered the surface energy by up to 0.10 J/m², so it isn't given as a value. The slab's free planes may have distorted too, so its other values are less sure.", "The surface energy isn't converged with thickness, or else the two slabs' spins or orbitals are in different states: a thinner slab gives 0.16 J/m².", "The surface stress isn't converged with thickness: a thinner slab gives 0.1 N/m.", "Another cut of this face, which the learned potential puts about as low or lower, wasn't calculated to the end or failed a check.", "The remaining notes are on the crystal's structure and ground state.", "The crystal's relaxation moved far from the starting structure.", "The crystal's strongest bonds, judged by their lengths, formed layers before its relaxation, and now form a three-dimensional network."]}, "run_times": {"this_property": ["The learned potential PET-OMat, first guess at the structure, which DFT may not use (24 atoms): 8 s on 4 vCPUs (Intel Xeon).", "The learned potential PET-OMat, screening and relaxations of candidate slabs, 4 runs: from 4.5 min (at most 96 atoms, 1 face) to 15 min (at most 96 atoms, 11 faces) on 16 vCPUs (AMD EPYC), summing to 33 min.", "r²SCAN+rVV10 relaxation in a fixed cell, 11 runs (spin-polarised, cell with vacuum): from 3.5 min (96 atoms, 6 k-points, 11 steps) to 22 min (120 atoms, 9 k-points, 27 steps) on 16 vCPUs, summing to 2.0 h.", "r²SCAN+rVV10 single point, 18 runs (spin-polarised): from 13 s (24 atoms, 108 k-points) to 16 min (120 atoms, 42 k-points, cell with vacuum) on 16 vCPUs, summing to 51 min.", "r²SCAN+rVV10 single point with band energies, 7 runs (spin-polarised): from 8 s (24 atoms, 24 k-points, bands at 1 k-point) to 7.7 min (72 atoms, 24 k-points, bands at 29 k-points, cell with vacuum) on 16 vCPUs, summing to 30 min.", "HSE06 single point with band energies (24 atoms, 24 k-points, bands at 2 k-points, spin-polarised): 54 s on 16 vCPUs (AMD EPYC).", "HSE06 single point (96 atoms, 4 k-points, spin-polarised, cell with vacuum): 4.9 min on 16 vCPUs (AMD EPYC).", "Together these used 64 vCPU-hours.", "These runs were for 6 cuts of its faces together."]}}